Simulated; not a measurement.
{"fragment": "SiH2CH3", "formula": "SiCH5", "covered_by": "Cl*, 14 in the cell, or 9.1 a nm²", "face": "NbSi₂(10-12)", "about": "Part of a network of reactions for the thermal atomic layer deposition of NbSi2 on itself. The slab was cut from the crystal at rev-vdW-DF2's lattice (a = 4.810, c = 6.607 Å), and is 7.6 Å thick, with its lowest 52% of atoms held and Si outermost. In rev-vdW-DF2 it had the lowest surface energy, by only 1 to 3%, of 24 endings of 6 low-index faces that aren't polar, each in its smallest cell, at chemical potentials midway between those of the film's equilibria with its two neighbouring solids. In rev-vdW-DF2's tests of this slab with Cl, CO and an adatom, a finer k-mesh than the energies' moved an energy of adsorption by up to 0.006 eV (0.5%), a wider cell (where the site was the same) by 0.01 eV (1.0%), and more held layers by 0.03 eV (2.5%), where the percentages are of those energies' mean size.", "method": "Plane-wave PAW DFT in our DFT code. rev-vdW-DF2 made the structures and vibrations, from starts that learned potentials proposed, and r²SCAN+rVV10, optB88-vdW and RPBE are single points on those structures. optB88-vdW is close kin to rev-vdW-DF2, so their agreement shows little. RPBE has no dispersion, so it binds large fragments too weakly, to the slab and to each other. A star marks what is adsorbed. Energies are electronic, with no zero-point energy unless they say so. PET-MAD ran with D3 dispersion. The slab is Nb27Si60, with its lowest 45 atoms held, in a cell of 1.53 nm² by 25 Å, with a dipole correction. Its k-mesh is 2×2 shifted for structures and 3×3 shifted for energies, which are extrapolated from a Gaussian smearing of 0.2 eV. Each energy had a search for lower electronic states. rev-vdW-DF2's also tested for a magnet, and the other methods have spin only where it found one. In a bond or a structure the slab's atoms are marked (s) and the layer's (l), and z is from the slab's highest atom under the layer alone. Atoms count as bonded within 1.22 times the sum of their covalent radii plus 0.1 Å, and hollows of different stacking aren't told apart. Wavenumbers are with the slab held still, so by the reduced mass the stretch of a bond to one of its atoms is too low, by up to about half where that atom is much the lighter. The layer is held still too, so the stretch of a heavy atom's bond to one of its light atoms can be several times too low. The layer's copies are spectators, and whatever the equation names is added to them. Every structure has that same count, which stay whole on the slab but are arranged anew, and its energy is taken against the layer alone, as its own search arranged it, which needn't be the lowest way. What is added can squeeze the spectators into the rest of a small cell, which can cost more than on a wide face at this coverage. Only a metal atom that is added, bare or in a complex, may bond to spectators, and not if one of its ligands is their like. Any other bond to one counts as another species, and so as another step. Whether such a layer would form, or last at a process's temperature, isn't tested here.", "the_layer_alone_in_rev-vdW-DF2": {"copies_by_their_bonds": {"Cl to 1 Nb and 1 Si": 9, "Cl to 1 Si": 4, "Cl to 2 Nb": 1}, "it_rebuilds_the_face": "It moves atoms of the slab by up to about 1.6 Å."}, "known_errors": ["Against 9 binding energies of H, O and small molecules on Ru, Rh and Ir, derived from measurements, the mean absolute error was 0.33 eV (29% of the mean size) in rev-vdW-DF2, 0.49 (43%) in r²SCAN+rVV10, 0.33 (29%) in optB88-vdW and 0.29 (25%) in RPBE. In rev-vdW-DF2, all of them were too strong. RPBE's error is mostly that of NH₃ and two alkanes, which it binds too weakly or not at all. In rev-vdW-DF2, 7 differences between them of over 0.2 eV (0.61 on average) were 25% off, and 100% had the right sign. So rev-vdW-DF2 missed our pass mark (0.2 eV and 25%, with differences under 50% off and 85% right in sign). Trends between faces are barely tested. No measured case had a halogen, a precursor or a large ligand, or was on Mo or a compound.", "That check is of clean faces. Among spectators only two values were checked, water's binding among O on Ru and CO's barrier to burning among O on Rh (with 0.44 of a layer, against the measured 0.5), and the mean absolute error was 0.18 eV (20% of the mean size) in rev-vdW-DF2, 0.33 (37%) in r²SCAN+rVV10, 0.18 (21%) in optB88-vdW and 0.27 (30%) in RPBE. These are too few for a pass.", "A lower arrangement may exist. A fragment that is no step's reactant has seldom had such a start.", "Of 161 random states and tops on covered faces, a search twice as long from another seed found one lower by over 0.1 eV for 29 (18%), by 1.12 eV at most, and only a higher one for 25. It found one for 1 of the 2 that had none.", "In 14 random cases with no spin in the narrower cells, VASP's r²SCAN+rVV10 gave the saddles' heights over their two ends within 0.008 eV of this program's on average (1.0% of their mean size), and 0.04 eV at worst."], "search": "The learned potential PET-MAD relaxed 118 starts, and then 64 changes to the lowest. Some were set aside, as it bonded to a spectator (24 starts); a spectator rose out of contact with the slab (16 starts); one of the slab's atoms left its site (2 starts); it broke up (1 start). Another learned potential relaxed the lowest again. DFT relaxed 5 of the proposed structures.", "reaction": "CH4(g) + SiH4(g) → SiH2CH3* + 1.5 H2(g)", "its_energy_eV": {"covered": {"r²SCAN+rVV10": 0.34, "optB88-vdW": 0.12, "RPBE": 1.2, "signs": "agree"}, "clean": {"rev-vdW-DF2": -0.85, "r²SCAN+rVV10": -0.88, "optB88-vdW": -0.64, "RPBE": -0.07}}, "rise_from_the_clean_face_eV": {"r²SCAN+rVV10": 1.22, "optB88-vdW": 0.76, "RPBE": 1.28, "signs": "agree"}, "in_rev-vdW-DF2": {"bonded": "Si to 1 Si", "bonded_on_the_clean_face": "Si to 2 Nb and 2 Si; H to 1 Nb (×2)", "bonds_to_the_slab_Å": {"Si5–Si(s)": [2.37]}, "own_bonds_Å": {"C1–H2": 1.1, "C1–H3": 1.1, "C1–H4": 1.1, "C1–Si5": 1.88, "Si5–H6": 1.49, "Si5–H7": 1.5}, "bader_charge_e": 0.25, "bader_charges_e": {"C1": -0.71, "H2": 0.03, "H3": 0.02, "H4": 0.03, "Si5": 2.17, "H6": -0.64, "H7": -0.65}, "work_function_eV": {"the_layer_alone": 5.21, "with_it": 5.1}, "wavenumbers_cm-1": "81 85 132 171 179 270 444 604 658 698 844 864 903 1236 1401 1408 2098 2154 2949 3022 3043", "to_the_nearest_spectators_Å": ["H6–Cl(l) 2.98", "Si5–Cl(l) 3.40", "C1–Cl(l) 3.44"], "structure_Å": "C1 0.00 0.00 3.44; H2 -0.94 -0.56 3.53; H3 0.26 0.41 4.43; H4 0.79 -0.70 3.14; Si5 -0.17 1.43 2.24; H6 -1.24 2.37 2.68; H7 1.12 2.21 2.19; Si(s) -0.53 0.99 -0.06; Cl(l) -3.33 3.64 0.97; Cl(l) 2.19 -0.30 0.51; Cl(l) -0.85 -2.34 1.07"}, "notes_on_the_results": {"doubts": ["SiH2CH3*, with the layer, moves an atom of the slab by about 1.67 Å, so it doesn't simply lie on the face as that was cut."]}, "run_times": ["a search for a fragment's layers with the learned potential PET-MAD (107 atoms): 3,596 s on 16 vCPUs (AMD EPYC).", "anneals by molecular dynamics, and relaxations with a learned potential, and not DFT (101 atoms): 86 s on one shared H100.", "relaxations with a learned potential, and not DFT, 2 runs (101 to 108 atoms): 1 to 2 s each on one shared H100.", "rev-vdW-DF2 relaxation of a slab in our DFT code, 10 runs (101 to 108 atoms): 80 to 328 s each on 16 vCPUs (AMD EPYC, Intel Xeon).", "rev-vdW-DF2 single point on a slab in our DFT code, with a search for lower electronic states, 4 runs (101 to 108 atoms): 35 to 553 s each on 16 vCPUs (AMD EPYC, Intel Xeon).", "a search for a fragment's poses with the learned potential PET-MAD (94 atoms): 184 s on 16 vCPUs (AMD EPYC).", "a search for a fragment's poses among spectators with the learned potential PET-MAD (108 atoms): 695 s on 16 vCPUs (AMD EPYC).", "r²SCAN+rVV10 single point on a slab in our DFT code, with a search for lower electronic states, 2 runs (101 to 108 atoms): 215 to 431 s each on 16 vCPUs (Intel Xeon).", "optB88-vdW single point on a slab in our DFT code, with a search for lower electronic states, 2 runs (101 to 108 atoms): 52 s each on 16 vCPUs (AMD EPYC).", "RPBE single point on a slab in our DFT code, with a search for lower electronic states, 2 runs (101 to 108 atoms): 27 to 59 s each on 16 vCPUs (AMD EPYC).", "rev-vdW-DF2 force constants of an adsorbate by finite differences in our DFT code, 2 runs (108 atoms): 493 to 538 s each on 16 vCPUs (AMD EPYC, Intel Xeon)."]}